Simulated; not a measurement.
{"formula": "Mg2CuAu5", "space_group": "Pbam", "property": "orbital make-up of the electronic states", "method": {"name": "r²SCAN, with Löwdin's projections of the states", "program": "our DFT code", "known_error": "In our tests on 61 crystals, our DFT code and VASP agreed within 0.05 eV on a centre and 1 point on a share nine times in ten, but another choice of orbitals often changes a share by 10 to 60% of itself, and typically moves a centre by 0.1 eV, or by 0.3 for an early metal's d and 0.7 for a metal's p."}, "notes": ["Our DFT code projects the states on free atoms' orbitals, made orthogonal by Löwdin's method, and our own script averages over energy, so counts and shares are approximate.", "A shell's centre is the mean energy of the middle 80% of its filled states, over all its element's atoms, and its marks are the means around their 10% and 90% points. Its count includes its share of the bonds, so a formally empty shell has one too.", "Energies are from the Fermi level, and states are counted down to −12 eV. A shell may have gaps between its marks, so its centre is a mean and needn't be a level. Weight in a distant band can pull a mark far out, and the centre too.", "Densities of states are of both spins, and are converged to about 5%, except beside narrow peaks and in dips. Those at the Fermi level are averaged over about 0.1 eV, so beside a steep edge they take in its tail.", "These states are calculated without spin–orbit coupling, which would split Au 5d."], "caution": "Some of these results are doubtful; see the notes after them.", "structure": {"cell": {"a": 5.654, "b": 11.318, "c": 4.144}, "sites": [["Mg", "4g", 0.2178, 0.3667, 0], ["Cu", "2b", 0, 0, 0.5], ["Au", "2d", 0, 0.5, 0.5], ["Au", "4g", 0.2112, 0.1088, 0], ["Au", "4h", 0.0284, 0.7569, 0.5]], "relaxed_in": "r²SCAN", "starting_structure": "a calculated one from the Alexandria database"}, "values": {"filled_shells": {"Cu 3d": {"electrons_per_atom": 9.8, "centre_eV": -2.64, "lower_mark_eV": -4.4, "upper_mark_eV": -2.0}, "Au 5d": {"electrons_per_atom": 9.8, "centre_eV": -4.94, "lower_mark_eV": -6.5, "upper_mark_eV": -3.1}}, "states_at_the_fermi_level_per_eV_per_atom": 0.3, "mean_states_per_eV_per_atom_in_ranges_from_the_fermi_level": {"−1.5 to 0 eV": 0.25, "−0.3 to 0 eV": 0.3, "0 to 0.3 eV": 0.28, "0 to 1.5 eV": 0.26}, "shares_at_the_fermi_level_percent": {"Au 5d": 17, "Cu 3d": 5, "the rest": 78}, "states_at_the_fermi_level_per_eV_per_atom_of_its_element": {"Cu 3d": 0.13, "Au 5d": 0.08}}, "ground_state": {"method": "r²SCAN", "program": "our DFT code", "energy_above_hull_meV_per_atom": 17, "magnetic_order": "none"}, "notes_on_the_results": {"notes": ["Within 1.5 eV of the Fermi level the density of states, per eV and atom and averaged over about 0.1 eV, is highest (0.32) at −0.75 eV. Within 1.5 eV of the Fermi level it is lowest (0.15) at −1.15 eV.", "The rest of the states lies in shells that aren't named, such as most elements' outer s, or in no orbital, as between the atoms. At the Fermi level it is so large that the named shells are a poor description. Most metals' empty p shells aren't projected on, so their neighbours' counts and shares take in part of that weight."]}, "run_times": {"this_property": ["Our DFT code, r²SCAN single point with density of states (16 atoms, 252 k-points, 1,152-point k-mesh for the density of states): 58 s on 16 vCPUs (AMD EPYC)."]}}